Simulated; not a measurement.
{"formula": "Na2BSO4F3", "space_group": "P-1", "property": "dielectric response", "method": {"name": "r²SCAN perturbation theory, at 0 K", "program": "dft", "known_error": "In our tests against measurements, in r²SCAN, electronic permittivities of main-group and closed-shell compounds were typically 4% too high (65 crystals), and static ones under 20 were 4% off (85, mostly measured at room temperature)."}, "notes": ["The indices and the reflectance, at normal incidence, hold well below the gap and above the vibrations, and the polarisability is by Clausius and Mossotti's relation. A single permittivity is a mean over directions, and the single index and the reflectance follow from the mean electronic permittivity. The principal indices are listed lowest first, and the birefringence is their spread.", "Tensors have x along a and y in the plane of a and b, and a Born tensor is that of the atom at its site's listed position, with a row for each direction of the field. An element's sites are numbered in the structure's order.", "The listed frequencies are harmonic, at Γ and transverse, with each degenerate set given once. Stability away from Γ wasn't calculated.", "The remaining notes are on the crystal's structure and ground state.", "The gap in r²SCAN is typically 20 to 30% too narrow, by our tests."], "values": {"static_permittivity": 4.85, "electronic_permittivity": 2.05, "ionic_permittivity": 2.8, "refractive_index": 1.43, "principal_refractive_indices": [1.426, 1.427, 1.443], "birefringence": 0.017, "reflectance_below_the_gap": 0.032, "electronic_polarisability_Å3_per_formula_unit": 8.04, "static_permittivity_tensor": [[5.4, 0.31, -0.01], [0.31, 4.77, 0.06], [-0.01, 0.06, 4.38]], "electronic_permittivity_tensor": [[2.06, -0.02, -0.01], [-0.02, 2.06, 0.01], [-0.01, 0.01, 2.04]], "born_charges_e": [{"site": "Na1", "mean": 1.14, "tensor": [[1.2, 0, 0.09], [-0.01, 1.06, 0.01], [0.12, 0.01, 1.17]]}, {"site": "Na2", "mean": 1.11, "tensor": [[1.03, 0.08, -0.03], [0.09, 1.19, 0], [-0.06, -0.04, 1.11]]}, {"site": "B", "mean": 2.39, "tensor": [[2.48, -0.2, 0.14], [-0.29, 2.51, -0.11], [-0.24, 0.21, 2.18]]}, {"site": "S", "mean": 3.22, "tensor": [[3.23, -0.1, -0.22], [-0.07, 3.24, 0.12], [-0.02, -0.03, 3.18]]}, {"site": "O1", "mean": -1.26, "tensor": [[-1.05, -0.26, 0.35], [-0.19, -1.33, 0.37], [0.29, 0.47, -1.39]]}, {"site": "O2", "mean": -1.23, "tensor": [[-1.5, 0.31, -0.42], [0.34, -1.0, 0.24], [-0.38, 0.2, -1.21]]}, {"site": "O3", "mean": -1.26, "tensor": [[-1.25, -0.37, -0.18], [-0.47, -1.44, -0.33], [-0.24, -0.28, -1.09]]}, {"site": "O4", "mean": -1.43, "tensor": [[-1.68, 0.72, 0.37], [0.75, -1.44, -0.34], [0.45, -0.41, -1.19]]}, {"site": "F1", "mean": -0.88, "tensor": [[-0.73, 0.1, 0.23], [0.11, -0.69, -0.17], [0.27, -0.18, -1.22]]}, {"site": "F2", "mean": -0.89, "tensor": [[-1.06, -0.24, -0.36], [-0.18, -0.82, -0.15], [-0.26, -0.18, -0.79]]}, {"site": "F3", "mean": -0.9, "tensor": [[-0.67, -0.04, 0.03], [-0.08, -1.29, 0.35], [0.06, 0.23, -0.74]]}], "infrared_active_frequencies_cm-1": [60, 99, 103, 126, 128, 164, 177, 181, 197, 213, 221, 246, 318, 322, 357, 441, 468, 517, 530, 589, 597, 644, 728, 925, 973, 1039, 1085, 1122, 1187, 1233], "permittivity_that_each_adds": [0.03, 0.16, 0.21, 0.32, 0.23, 0.12, 0.06, 0.26, 0.47, 0.01, 0.15, 0.16, 0.0, 0.01, 0.0, 0.0, 0.01, 0.0, 0.02, 0.02, 0.1, 0.0, 0.02, 0.11, 0.07, 0.08, 0.03, 0.05, 0.05, 0.05], "other_optical_frequencies_cm-1": [67, 80, 89, 96, 109, 114, 119, 131, 148, 166, 189, 204, 211, 234, 251, 312, 334, 350, 433, 464, 511, 528, 598, 614, 644, 733, 926, 977, 1032, 1103, 1125, 1200, 1243], "highest_polar_longitudinal_frequency_cm-1": 1291}, "measured": ["Measured: highest zone-centre phonon 1236 cm⁻¹ (powder, FT-IR)."], "structure": {"cell": {"a": 6.567, "b": 6.574, "c": 6.594, "alpha": 83.92, "beta": 66.82, "gamma": 83.27}, "sites": [["Na", "2i", 0.2386, 0.4155, 0.2644], ["Na", "2i", 0.2263, 0.8488, 0.8895], ["B", "2i", 0.3395, 0.8848, 0.3562], ["S", "2i", 0.269, 0.354, 0.775], ["O", "2i", 0.1487, 0.2022, 0.9467], ["O", "2i", 0.1437, 0.4504, 0.6462], ["O", "2i", 0.3501, 0.5031, 0.8702], ["O", "2i", 0.4745, 0.2391, 0.6042], ["F", "2i", 0.1778, 0.9196, 0.5633], ["F", "2i", 0.2593, 0.7812, 0.2316], ["F", "2i", 0.4103, 0.0737, 0.2405]], "relaxed_in": "r²SCAN", "starting_structure": "a calculated one from the Materials Project"}, "ground_state": {"method": "r²SCAN", "program": "dft", "energy_above_hull_meV_per_atom": 0, "magnetic_order": "none"}, "notes_on_the_results": {"notes": ["Of the 2.80 that the ions add to the mean permittivity, 0.47 comes from the vibration at 197 cm⁻¹ (kinetic energy 74% Na and 12% O), 0.32 from that at 126 cm⁻¹ (44% O, 26% F and 21% Na) and 0.26 from that at 181 cm⁻¹ (55% Na, 22% O and 20% F). The lowest vibration that adds 0.1 or more is at 99 cm⁻¹ (69% F and 25% Na), and adds 0.16. The polar vibrations' mean frequency, weighted by what each adds and taken over inverse squares, is 163 cm⁻¹. That leaves out those under 99 cm⁻¹, which together add only 0.03.", "The lowest optical vibration's kinetic energy is 35% Na, 32% O and 25% F, and the highest one's 54% O and 44% S.", "The structure's symmetry forbids piezoelectricity."]}, "run_times": {"this_property": ["r²SCAN DFPT Γ-point phonons, permittivity and Born charges with their ground state (22 atoms, 48 k-points, further k-points of its own for the field's response): 68 s on 16 vCPUs (Intel Xeon)."]}}